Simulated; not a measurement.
{"formula": "Sr2ScTaO6", "space_group": "P2_1/c", "property": "Bader charges", "method": {"name": "r²SCAN, with Bader's analysis of the density", "program": "our DFT code", "known_error": "In our tests on over 100 crystals, our DFT code's and VASP's mean charges of an element differed by 0.01 e in the median, and by about 0.3 e at most, in perchlorates, where our DFT code's match a calculation with all the electrons."}, "notes": ["A Bader charge is not an oxidation state: in a salt it's usually smaller, and in an alloy it also counts how the atoms share the space.", "Our own script averages the atoms' charges, and gives any maximum of the density on a bond between two like atoms of a non-metal or metalloid to those atoms.", "The values leave out spin–orbit coupling.", "The remaining notes are on the crystal's structure and ground state.", "In a wide-gap oxide of Ti, V, Nb, Ta, Mo or W, the gap in r²SCAN is typically 0 to 15% below the measured edge of absorption, by our tests."], "values": {"mean_charges_e": {"Sr": 1.63, "Sc": 2.1, "Ta": 2.99, "O": -1.39}, "mean_basin_volumes_Å3": {"Sr": 16.1, "Sc": 8.1, "Ta": 8.8, "O": 13.6}}, "structure": {"cell": {"a": 5.703, "b": 5.704, "c": 9.862, "beta": 125.28}, "sites": [["Sr", "4e", 0.2539, 0.0201, 0.7499], ["Sc", "2a", 0, 0, 0], ["Ta", "2d", 0.5, 0, 0.5], ["O", "4e", 0.197, 0.0098, 0.2569], ["O", "4e", 0.2619, 0.7173, 0.0309], ["O", "4e", 0.3153, 0.2299, 0.0316]], "relaxed_in": "r²SCAN", "starting_structure": "a calculated one from the Materials Project"}, "ground_state": {"method": "r²SCAN", "program": "our DFT code", "energy_above_hull_meV_per_atom": 0, "magnetic_order": "none"}, "run_times": {"this_property": ["Our DFT code, r²SCAN single point with Bader charges (20 atoms, 150 k-points): 11 s on 16 vCPUs (AMD EPYC)."]}}